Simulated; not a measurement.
{"formula": "CaCoSn", "space_group": "P4/nmm", "property": "magnetic ground state among collinear orders", "method": {"name": "r²SCAN+rVV10", "program": "dft", "known_error": "On metals of V to Ni other than oxides and halides in our tests, it told rightly whether a magnet has a net moment or is an antiferromagnet in 82 of 96, made strong magnets' net moments 14% too large on average, and gave moments to 13 of 22 that have no magnetic order. Its competing phases and elements may have used any of our builds. Put on one zero, their energies agreed within 0.13 meV per atom in nine of ten, but about one magnetic run in fifty ended in another state."}, "notes": ["The moments are spins alone, and a site's is that within a sphere whose radius is about 0.4 of its atom's shortest bond.", "The values with spin–orbit coupling rest on a further run, with no atom moved and the spins started along c. All the others leave it out.", "r²SCAN puts the magnetic metals Cr, Fe and Co too low in energy beside many of their compounds, so one that has been made can seem unstable, most of all where that element is among its competing phases.", "Plain r²SCAN's moments in the antiferromagnetic metals that we tested were about right where the measured ones are large, but 1 to 2 μB too high where those are about 2 μB or less. Plain r²SCAN also gives moments, small or large, to many metals that have no magnetic order."], "caution": "Some of these results are doubtful; see the notes after them.", "structure": {"origin_choice": 2, "cell": {"a": 4.502, "c": 6.727}, "sites": [["Ca", "2c", 0.25, 0.25, 0.3102], ["Co", "2a", 0.75, 0.25, 0], ["Sn", "2c", 0.25, 0.25, 0.8025]], "relaxed_in": "r²SCAN+rVV10", "starting_structure": "a guess, made by putting other elements into a known structure and scaling its cell"}, "values": {"magnetic_order": "antiferromagnetic", "kind_of_order_is_decided_in_this_method": true, "net_moment_μB_per_formula_unit": 0.0, "site_moments_μB": {"Co": [1.67, -1.67]}, "with_spin_orbit": {"sizes_of_spin_moments_μB": {"Co": 1.67}}, "without_it_on_the_same_k_points": {"sizes_of_spin_moments_μB": {"Co": 1.67}}, "list_of_orders": [{"order": "the ground state's order (spins opposed in half of the Co–Co pairs at 3.20 Å, half at 4.52 Å and all at 6.70 Å)", "energy_meV_per_magnetic_atom": -42}, {"order": "spins opposed in half of the Co–Co pairs at 3.20 Å, half at 4.52 Å and half at 6.70 Å", "energy_meV_per_magnetic_atom": -40}, {"order": "spins opposed in half of the Co–Co pairs at 3.20 Å, half at 4.52 Å and none at 6.70 Å", "energy_meV_per_magnetic_atom": -39}, {"order": "spins opposed in half of the Co–Co pairs at 3.20 Å, 3/4 at 4.52 Å and none at 6.70 Å", "energy_meV_per_magnetic_atom": -34}, {"order": "spins opposed in all of the Co–Co pairs at 3.20 Å, none at 4.52 Å and none at 6.70 Å", "energy_meV_per_magnetic_atom": -19.5}, {"order": "parallel spins", "energy_meV_per_magnetic_atom": 0}]}, "ground_state": {"method": "r²SCAN+rVV10", "program": "dft", "energy_above_hull_meV_per_atom": 180}, "notes_on_the_results": {"notes": ["By their coarse meshes of k-points, the list's energies can be several meV off.", "The crystal's relaxation moved far from the starting structure.", "The crystal's strongest bonds, judged by their lengths, formed layers before its relaxation, and now form a three-dimensional network.", "Spins are opposed in half of the Co–Co pairs at 3.18 Å and in half at 4.50 Å. The spins form (101) layers 1.9 Å apart, two up and two down.", "This is the lowest state found from 11 collinear starts. The list's distances and energies, per Co, are from rougher runs with fewer k-points, on the structure relaxed from parallel spins. With the two compared states relaxed and with the full k-points, this state lies 57 meV per Co below parallel spins. The list leaves out further states, from −26 up.", "In its magnetic order, a distortion strains the crystal by up to 0.5% and shifts atoms by up to 0.08 Å, which is averaged out in the structure that is given."]}}